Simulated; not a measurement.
{"formula": "Na3Co(CO3)(PO4)", "space_group": "P2_1", "property": "lattice thermal conductivity", "of": {"temperature_K": 300}, "method": {"name": "the phonons' Boltzmann equation with three-phonon, four-phonon and isotope scattering but none by spins, and wave-like tunnelling between branches, on forces from r²SCAN+U", "program": "The DFT code, phono3py 4.13 and FourPhonon 1.3, with our own scripts for the force constants", "known_error": "In our tests near 300 K, some in PBEsol, crystals that were too anharmonic for this method or had imaginary modes came out at 0.3 to 4 times the measured value."}, "notes": ["The crystal is taken as perfectly ordered, and any mixing of its elements on one kind of site, as in a solid solution, would usually lower the conductivity, and greatly if their masses differ widely.", "An element's sites are numbered in the order in which the structure lists them.", "Wavevectors q are in the reciprocal axes of the conventional cell.", "The remaining notes are on the crystal's structure and ground state.", "In our tests on oxides, the gap in r²SCAN with a U missed measured ones by 0.5 eV on average, and was about as often too wide as too narrow.", "r²SCAN+U can choose the wrong magnetic order, or give one to a crystal that really has none.", "With a U, an order of the d orbitals can distort a crystal far more than it really does."], "caution": "Some of these results are doubtful; see the notes after them.", "structure": {"cell": {"a": 5.103, "b": 6.612, "c": 8.879, "beta": 90.35}, "sites": [["Na", "2a", 0.2327, 0, 0.0814], ["Na", "2a", 0.2494, 0.2514, 0.7364], ["Na", "2a", 0.2487, 0.7469, 0.7364], ["Co", "2a", 0.2176, 0.5035, 0.3561], ["C", "2a", 0.2723, 0.4997, 0.0624], ["P", "2a", 0.2969, 0.9994, 0.4135], ["O", "2a", 0.0483, 0.5031, 0.1293], ["O", "2a", 0.1613, 0.9973, 0.5671], ["O", "2a", 0.2198, 0.1859, 0.3187], ["O", "2a", 0.2226, 0.8132, 0.3166], ["O", "2a", 0.2834, 0.4991, 0.9181], ["O", "2a", 0.4024, 0.4984, 0.5598], ["O", "2a", 0.4828, 0.4965, 0.1431]], "relaxed_in": "r²SCAN+U (U = 2.3 eV on Co)", "starting_structure": "a calculated one from the Materials Project"}, "values": {"conductivity_W_per_m_K": null}, "ground_state": {"method": "r²SCAN+U", "program": "dft", "energy_above_hull_meV_per_atom": 0, "magnetic_order": "antiferromagnetic"}, "notes_on_the_results": {"notes": ["Those differ slightly, which adds to the error of any difference between the runs, and can by itself fail a check.", "The conductivity isn't settled, since the calculation gives its phonons a mean width of 8.1% of their frequencies, which is too wide for the method, whose limit is 8%. That width may be the method's error, since the crystal has stiff bonds, with phonons up to 1583 cm⁻¹, and where such bonds swing, as in a molecular ion, this method can overstate four-phonon scattering. Without four-phonon scattering, whose calculated rates are unsure once they are so high, the mean width would be 4.0%. The fitted force constants give no imaginary phonon.", "The solution itself came to 1.29 W/(m K), as a mean over directions. That and the figures below may be far off, and count as no values. In our tests, crystals that were too anharmonic mostly came out at 0.4 to 0.9 times their measured conductivities, but CuI at 4 times. The force constants were fitted to the forces in 68 randomly displaced supercells, with Born charges found by perturbation theory with PBEsol+U, on the crystal as relaxed in that, with a U of 3.32 eV on Co.", "By direction, the solution came to 1.29 W/(m K) along a, 1.35 along b and 1.23 along c, and its principal values are 1.19, 1.33 and 1.35. The lowest lies 33° from c.", "The forces are those of the antiferromagnetic state that was calculated, at 0 K. Its spins or orbitals then have less symmetry than the crystal, so the fit averages the force constants over their domains, and misses the harmonic forces by 1.1%. Heat that the spins carry is left out, and so is their scattering of phonons. That scattering would lower the lattice's part, above all where the spins are disordered. In our test at 300 K, MnF₂, MnO and MnTe, and NiO and Fe₂O₃ with a U, came out at 0.7 to 1.4 times their measured conductivities, but Cr₂O₃ at 3.4 times.", "The heat capacity is 2.52 MJ/(m³ K). In displacements as large as classical thermal motion's, the cubic forces are 15% of the harmonic ones. The strongest bonds set that figure, which says little of a loosely held atom. Over all the modes, most of which carry little heat, the phonons' widths are on average 8.1% of their frequencies, and would be 4.0% without four-phonon scattering. Four-phonon collisions make 30% of the scattering of those that carry the heat.", "Half of the heat is carried by phonons below 57 cm⁻¹, and nine tenths below 239, in a spectrum that reaches 1583 and whose widest gap runs from 1151 to 1420. Half is carried by free paths of over 5.8 nm, in modes that hold 0.61% of the heat capacity. Half is carried by phonons that are faster than 2.9 km/s, and half by those that live longer than 1.9 ps. These medians follow whichever modes still carry the heat, so more scattering can raise them.", "By frequency, in steps of 50 cm⁻¹ from zero, the shares of the heat are 36, 36, 7, 7, 4, 2 and 2%, with 5% above 350. By branch, counted from the lowest at each wavevector, the first 6 carry 20, 27, 21, 3, 1 and 1%, and the other 72 together 27%.", "These are the 8 modes with the largest shares of the heat on this mesh of 245 wavevectors, each with its number of equivalent wavevectors, its frequency, speed and lifetime, and their joint share: branch 3 at q = (0, 1/7, 0), ×2, 44 cm⁻¹, 5.9 km/s, 4.7 ps, 4.3%; branch 3 at q = (1/7, 0, 0), ×2, 55 cm⁻¹, 5.5 km/s, 3.7 ps, 4.2%; branch 3 at q = (0, 0, 1/5), ×2, 52 cm⁻¹, 6.7 km/s, 2.8 ps, 3.5%; branch 2 at q = (0, 1/7, 0), ×2, 22 cm⁻¹, 2.9 km/s, 13 ps, 3.0%; branch 3 at q = (0, 1/7, 1/5), ×4, 57 cm⁻¹, 4.3 km/s, 3.1 ps, 2.9%; branch 2 at q = (1/7, 1/7, 0), ×4, 42 cm⁻¹, 3.4 km/s, 4.3 ps, 2.8%; branch 2 at q = (1/7, 0, 0), ×2, 33 cm⁻¹, 3.6 km/s, 5.7 ps, 2.7%; branch 3 at q = (1/7, 1/7, 0), ×4, 65 cm⁻¹, 4.9 km/s, 1.9 ps, 2.6%. The modes nearest Γ also stand for the longer waves that the mesh misses, so their shares, and those of the lowest frequencies, depend on the mesh. The four-phonon rates are sampled at random, so the lifetime and share of a mode that is scattered mostly that way can be far off.", "It would be 34% higher without four-phonon scattering, the same with one isotope of each element, and the same by relaxation times. Tunnelling between modes gives 48% of it, or 0.62 W/(m K), which is left out of the shares of the heat above. Our own correction for the longest sound waves, which phono3py's mesh samples poorly, gives 9% of the conductivity. In grains of 100 nm, whose walls scatter every phonon, it is 1.22 W/(m K), or 95% as much. That includes 0.62 W/(m K) of tunnelling, which was calculated again with the walls' scattering added to the modes' widths. Of the heat in those grains, tunnelling aside, half is carried below 64 cm⁻¹ and nine tenths below 248, and the lowest three branches carry 65%. With tunnelling, the conductivity within such a grain is 1.22 W/(m K) along a, 1.27 along b and 1.19 along c. Tunnelling isn't calculated again for the mean values without four-phonon scattering and with one isotope of each element, but is held at 0.62 W/(m K).", "By the fitted force constants, the lowest optical mode at Γ is 66 cm⁻¹, moving the atoms mostly along b, with 64% of its kinetic energy on Na (49% on Na1) and 27% on O (13% on O5); and the lowest mode of the waves that double the cell, at q = (0, 0, 1/2), is 12 cm⁻¹, moving the atoms mostly along b, with 41% of its kinetic energy on O, 27% on Co, 19% on Na and 12% on P. Under 40 cm⁻¹ the fit can be off by tens of cm⁻¹, and can hide a weak instability. A mode can be low because its atoms are heavy, so these shares needn't show which atom is held most loosely.", "At 300 K its phonons are strongly damped. Heat then also shifts their frequencies, which is left out, and can change the value by a third or more. The widths and the four-phonon share may be too high, and the conductivity too low, since the crystal has stiff bonds, with phonons up to 1583 cm⁻¹, and where such bonds swing, as in a molecular ion, this method can overstate four-phonon scattering.", "In its harmonic spectrum, by frozen waves, a mode at Γ or on the zone's boundary is too soft, beside the calculation's noise, to be sure of its frequency or that it's real.", "The remaining notes are on the crystal's structure and ground state.", "The crystal's structure is within 0.1 Å of space group P2_1/m.", "The crystal's relaxation began in space group P2_1/m with 26 atoms in the primitive cell, and didn't keep that symmetry."]}, "run_times": {"this_property": ["Drawing of randomly displaced supercells: 10 s on 4 vCPUs (AMD EPYC).", "r²SCAN+U single point, 51 runs (spin-polarised): from 55 s (156 atoms, 2 k-points) to 26 min (260 atoms, 4 k-points) on 16 vCPUs, summing to 5.3 h.", "r²SCAN+U single point, with its SCF unconverged, 17 runs (spin-polarised): from 10 min (156 atoms, 2 k-points) to 56 min (260 atoms, 2 k-points) on 16 vCPUs (AMD EPYC), summing to 7.4 h.", "r²SCAN+U single point, with its SCF unconverged, 2 runs (260 atoms, 4 k-points, spin-polarised): 41 to 81 min each on 32 vCPUs (AMD EPYC).", "r²SCAN+U single point, 17 runs (spin-polarised): from 19 min (260 atoms, 1 k-point) to 2.4 h (260 atoms, 2 k-points) on 32 vCPUs (Intel Xeon), summing to 17 h.", "r²SCAN+U single point, 5 runs (208 atoms, 1 k-point, spin-polarised): 17 to 29 min each on 16 vCPUs (AMD EPYC), summing to 2.0 h.", "r²SCAN+U single point, out of memory (260 atoms, 4 k-points, spin-polarised): 29 s on 32 vCPUs (AMD EPYC).", "PBEsol+U single point, 2 runs (52 atoms, 16 k-points, spin-polarised): 28 to 36 s each on 16 vCPUs (AMD EPYC).", "PBEsol+U search for the lowest filling of the orbitals (52 atoms, 8 k-points, spin-polarised, light settings): 4.7 min on 16 vCPUs (AMD EPYC).", "PBEsol+U relaxation, 2 runs (52 atoms, spin-polarised): 79 s (16 k-points, 10 steps) and 1.7 min (72 k-points, 2 steps) on 16 vCPUs (AMD EPYC).", "PBEsol+U single point with band energies, 2 runs (52 atoms, 72 k-points, spin-polarised): 2.1 min (bands at 46 k-points) and 3.6 min (bands at 95 k-points) on 16 vCPUs (AMD EPYC).", "PBEsol+U DFPT permittivity and Born charges with their ground state (52 atoms, 3×3×3 k-mesh, spin-polarised): 28 min on 16 vCPUs (AMD EPYC).", "phono3py and FourPhonon, phonon Boltzmann transport with three-phonon scattering and randomly sampled four-phonon processes, after a fit of force constants to given forces (26 atoms, 245 three-phonon q-points): 28 min on 16 vCPUs (Intel Xeon).", "Together these used 876 vCPU-hours."]}}